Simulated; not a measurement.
{"formula": "YTiTaO6", "space_group": "P-31c", "property": "band gap under pressure", "method": {"name": "r²SCAN, from cells of slightly less and more volume with the shape and atoms relaxed, at 0 K", "program": "dft", "known_error": "In our tests of r²SCAN on nine mostly stiff crystals without moments, the gap's dE/d ln V was on average 1.0 eV from the measured one and its dE/dP 7 meV per GPa, though a soft crystal's error per GPa can be many times that."}, "notes": ["The slopes leave out spin–orbit coupling, which can change them.", "The remaining notes are on the crystal's structure and ground state.", "In a wide-gap oxide of Ti, V, Nb, Ta, Mo or W, the gap in r²SCAN is typically 0 to 15% below the measured edge of absorption, by our tests."], "values": {"gap_slope_with_pressure_meV_per_GPa": 13.1, "gap_slope_with_log_volume_eV": -2.1, "least_direct_gap_slope_with_log_volume_eV": -2.28, "hydrostatic_bulk_modulus_GPa": 160}, "structure": {"cell": {"a": 5.166, "c": 9.679}, "sites": [["Y", "2b", 0, 0, 0], ["Ti", "2c", "1/3", "2/3", 0.25], ["Ta", "2d", "2/3", "1/3", 0.25], ["O", "12i", 0.0032, 0.3621, 0.1395]], "relaxed_in": "r²SCAN", "starting_structure": "a calculated one from the Alexandria database"}, "ground_state": {"method": "r²SCAN", "program": "dft", "energy_above_hull_meV_per_atom": 34, "band_gap_eV": 3.86, "band_gap_with_spin_orbit_eV": 3.86, "magnetic_order": "none"}, "notes_on_the_results": {"notes": ["With 2% less and more volume (steps of 0.02 in ln V), and the shape and atoms relaxed, the pressure changes by +3.34 and −3.07 GPa, which is a bulk modulus of 160 GPa. Each 1% of volume changes a by 0.20% and c by 0.61%.", "The r²SCAN gap changes by +42 meV when squeezed and by −42 meV when stretched, so dE/d ln V is −2.10 eV and dE/dP is 13.1 meV per GPa.", "The least direct gap changes by +45 meV when squeezed and by −46 meV when stretched, so its dE/d ln V is −2.28 eV and its dE/dP is 14.2 meV per GPa.", "The remaining notes are on the crystal's structure and ground state.", "The crystal lies 34 meV per atom above another structure of this formula, one built by analogy with a form of HoTiTaO₆, in space group P2_1/c."]}, "run_times": {"this_property": ["r²SCAN relaxation in a fixed cell, 5 runs (18 atoms, 196 k-points): from 6 s (1 step) to 14 s (4 steps) on 16 vCPUs (Intel Xeon), summing to 49 s.", "r²SCAN single point with band energies, 3 runs (18 atoms, 48 k-points, bands at 31 k-points): 33 to 36 s each on 4 vCPUs (Intel Xeon), summing to 1.7 min.", "Together these used 20 vCPU-minutes."]}}